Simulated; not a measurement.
{"formula": "C4H5N3BrCl", "space_group": "P-1", "property": "orbital make-up of the electronic states", "method": {"name": "r²SCAN+rVV10, with Löwdin's projections of the states", "program": "our DFT code", "known_error": "In our tests on 61 crystals, our DFT code and VASP agreed within 0.05 eV on a centre and 1 point on a share nine times in ten, but another choice of orbitals often changes a share by 10 to 60% of itself, and typically moves a centre by 0.1 eV, or by 0.3 for an early metal's d and 0.7 for a metal's p."}, "notes": ["Our DFT code projects the states on free atoms' orbitals, made orthogonal by Löwdin's method, and our own script averages over energy, so counts and shares are approximate.", "A shell's centre is the mean energy of the middle 80% of its filled states, over all its element's atoms, and its marks are the means around their 10% and 90% points. Its count includes its share of the bonds, so a formally empty shell has one too.", "What a shell has below the lowest energy that is counted, as in the 2s bands of N, O and F, is left out, so its count can be short.", "Energies are from the valence-band top, and states are counted down to −12 eV. A shell may have gaps between its marks, so its centre is a mean and needn't be a level. Weight in a distant band can pull a mark far out, and the centre too.", "The shares of the highest filled and the lowest empty state are means over any states that are degenerate with them. Those within 0.3 eV can differ, since a flatter band nearby can outweigh that state.", "The rest of the states lies in shells that aren't named, such as most elements' outer s, or in no orbital, as between the atoms.", "These states are calculated without spin–orbit coupling, which would split Br 4p.", "The remaining notes are on the crystal's structure and ground state.", "In a crystal of molecules, the gap in r²SCAN+rVV10 was typically 35 to 45% narrower than by G₀W₀ in our tests."], "values": {"filled_shells": {"C 2p": {"electrons_per_atom": 2.3, "centre_eV": -5.95, "lower_mark_eV": -9.4, "upper_mark_eV": -2.2}, "H 1s": {"electrons_per_atom": 0.5, "centre_eV": -7.19, "lower_mark_eV": -9.6, "upper_mark_eV": -4.2}, "N 2p": {"electrons_per_atom": 3.5, "centre_eV": -5.41, "lower_mark_eV": -9.6, "upper_mark_eV": -1.2}, "Br 4p": {"electrons_per_atom": 5.0, "centre_eV": -2.64, "lower_mark_eV": -5.6, "upper_mark_eV": -0.8}, "Cl 3p": {"electrons_per_atom": 5.7, "centre_eV": -0.89, "lower_mark_eV": -1.4, "upper_mark_eV": -0.7}}, "shares_within_0.3_eV_of_the_valence_band_top_percent": {"N 2p": 39, "C 2p": 26, "Br 4p": 22, "Cl 3p": 13, "the rest": 1}, "shares_within_0.3_eV_of_the_conduction_band_bottom_percent": {"C 2p": 63, "N 2p": 31, "Cl 3p": 1, "the rest": 4}, "shares_of_the_highest_filled_state_percent": {"N 2p": 39, "C 2p": 26, "Br 4p": 21, "Cl 3p": 13, "the rest": 1}, "shares_of_the_lowest_empty_state_percent": {"C 2p": 62, "N 2p": 31, "Cl 3p": 2, "the rest": 5}}, "structure": {"cell": {"a": 5.813, "b": 7.136, "c": 8.282, "alpha": 91.5, "beta": 102.03, "gamma": 103.62}, "sites": [["C", "2i", 0.0219, 0.3537, 0.2814], ["C", "2i", 0.0319, 0.743, 0.5814], ["C", "2i", 0.1607, 0.6712, 0.8583], ["C", "2i", 0.4248, 0.8746, 0.7208], ["H", "2i", 0.1035, 0.2702, 0.5339], ["H", "2i", 0.1431, 0.6048, 0.972], ["H", "2i", 0.2165, 0.0013, 0.1743], ["H", "2i", 0.3177, 0.9555, 0.3795], ["H", "2i", 0.5248, 0.7906, 0.9603], ["N", "2i", 0.2495, 0.8544, 0.5825], ["N", "2i", 0.3546, 0.0205, 0.2757], ["N", "2i", 0.379, 0.7845, 0.8575], ["Br", "2i", 0.3267, 0.5186, 0.2819], ["Cl", "2i", 0.1919, 0.2127, 0.8663]], "relaxed_in": "r²SCAN+rVV10", "starting_structure": "a measured one from the Crystallography Open Database"}, "ground_state": {"method": "r²SCAN+rVV10", "program": "our DFT code", "energy_above_hull_meV_per_atom": 197, "magnetic_order": "none"}, "run_times": {"this_property": ["Our DFT code, r²SCAN+rVV10 single point with density of states (28 atoms, 60 k-points, 560-point k-mesh for the density of states): 40 s on 16 vCPUs (AMD EPYC)."]}}